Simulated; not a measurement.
{"formula": "Na4LiIO6", "space_group": "C2/m", "property": "refractive index and optical absorption", "method": {"name": "r²SCAN by independent particles, moved to HSE06's gap, without excitons, local fields, phonons or spin–orbit coupling", "program": "dft", "known_error": "In our tests on 54 crystals with direct gaps over 1.2 eV, it missed the refractive index measured below the gap by 3% on average, while Abbe numbers were about a quarter too high, and absorption near the edge was often only half the measured."}, "notes": ["If p, d or f levels of I form a band edge, spin–orbit coupling mixes them, which can brighten a weak or forbidden transition, though not one that parity forbids, and can shrink the spread between polarisations.", "The remaining notes are on the crystal's structure and ground state.", "The gap in r²SCAN is typically 20 to 30% too narrow, by our tests."], "values": {"refractive_index_at_long_wavelengths": 1.68, "electronic_permittivity": 2.81, "refractive_index_at_589_nm": 1.7, "refractive_index_at_589_nm_by_polarisation": {"along b": 1.68, "at 14° from a": 1.71, "at 40° from c": 1.71}, "birefringence_at_long_wavelengths": 0.029, "birefringence_at_589_nm": 0.032, "abbe_number": 42, "onset_of_direct_absorption_at_1_per_μm_eV": 4.83, "onset_above_band_gap_eV": 0.69, "onset_of_direct_absorption_at_10_per_μm_eV": 5.51, "direct_absorption_at_589_nm_per_μm": 0, "efficiency_of_an_ideal_solar_cell_0.5_μm_thick_by_direct_absorption_percent": 0.0}, "structure": {"cell": {"a": 5.749, "b": 9.649, "c": 5.657, "beta": 116.82}, "sites": [["Na", "4g", 0, 0.3236, 0], ["Na", "4h", 0, 0.1658, 0.5], ["Li", "2a", 0, 0, 0], ["I", "2d", 0, 0.5, 0.5], ["O", "4i", 0.3099, 0, 0.6949], ["O", "8j", 0.2296, 0.3631, 0.7334]], "relaxed_in": "r²SCAN", "starting_structure": "a calculated one, made by putting other elements into a structure from the Materials Project or the Crystallography Open Database and relaxing it with the learned potential PET-OMat"}, "ground_state": {"method": "r²SCAN", "program": "dft", "energy_above_hull_meV_per_atom": 5, "magnetic_order": "none"}, "notes_on_the_results": {"notes": ["Every transition is moved up by 1.16 eV, which makes the least direct gap 4.41 eV, as in HSE06. The band gap in HSE06 is 4.14 eV, and without phonons nothing is absorbed between the two.", "The transition across r²SCAN's least direct gap, at Γ, is forbidden or nearly so: its Kane energy 2|p|²/m is under 0.01 eV. The first transition at that point whose mean Kane energy is 1 eV or more lies 0.64 eV higher.", "Direct absorption that is under 1 per μm, but can still matter in a thick piece, begins at the least direct gap of 4.41 eV.", "Some polarisation reaches 1 per μm at 4.76 eV, and at 5.04 eV all of them do, a spread of 0.28 eV. The first polarisation lies at 49° from c and the last along b, 90° apart.", "Up to 11 eV, the mean ε₂, smoothed by 0.1 eV, has peaks of 1.8 at 6.5 eV and 6.6 at 10.8 eV.", "The onsets share the error of HSE06's gap. In our tests on crystals other than halides to which it gave 4 to 6 eV, HSE06 missed 14 measured band gaps by 0.4 eV on average, nearly always too narrow, and 28 edges of absorption by as much, either way."]}, "run_times": {"this_property": ["HSE06 single point with band energies (12 atoms, 4×4×4 k-mesh, bands at 1 k-point): 12 s on 16 vCPUs (Intel Xeon).", "r²SCAN single point with independent-particle optics (12 atoms, 5×5×5 k-mesh, 79 bands, k·p interpolation between the k-points): 40 s on 4 vCPUs (Intel Xeon).", "r²SCAN single point with independent-particle optics (12 atoms, 5×5×5 k-mesh, 1 k-point for the optics, 19 empty bands): 23 s on 4 vCPUs (Intel Xeon).", "Together these used 7.4 vCPU-minutes."]}}